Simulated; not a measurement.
{"material": "amorphous Sn₄₇In₄₀Ga₁₃ oxide", "nominal_atomic_percent": {"Ga": 4.75, "In": 14.63, "O": 63.44, "Sn": 17.18}, "how_its_cells_were_made": "The learned potential PET-MAD-S 1.6 cooled 6 melts of about 101 atoms (starting temperature 3300 to 3800 K) at 73 to 250 K/ps, with its pressure corrected to DFT's, to 45% of their starting temperature, and then to 300 K in a few ps. VASP, in r²SCAN+rVV10 without spin, then relaxed each glass's atoms and volume at 0 K. Springs kept the hot anions from pairing. So fast a quench leaves more disorder than a real glass has, and the composition may really crystallise or unmix.", "cell": "Number 5 of 6. One cell's values scatter about the glass's.", "atoms_in_the_cell": {"Ga": 5, "In": 15, "O": 64, "Sn": 17}, "structure": {"method": "A learned potential's quench, last relaxed in r²SCAN+rVV10 by our DFT code.", "cubic_cell_side_angstrom": 10.861, "positions_angstrom": {"Ga": [[0.38, 5.1, 2.95], [6.71, 0.82, 10.11], [6.84, 1.34, 4.08], [10.29, 5.69, 0.34], [8.01, 0.96, 7.38]], "In": [[6.6, 3.73, 1.66], [4.0, 4.93, 9.66], [1.75, 7.48, 9.54], [4.63, 9.2, 8.79], [0.89, 2.89, 10.84], [3.99, 0.02, 3.45], [5.85, 9.02, 5.7], [3.16, 5.01, 1.76], [1.6, 10.25, 0.91], [5.97, 3.9, 7.16], [6.96, 6.68, 0.19], [9.76, 10.33, 5.33], [0.57, 4.39, 7.71], [2.76, 7.69, 3.8], [6.89, 9.71, 2.29]], "O": [[6.08, 8.18, 7.64], [4.98, 4.38, 2.82], [7.16, 5.8, 2.54], [0.03, 2.04, 1.81], [3.16, 6.42, 0.13], [2.57, 1.73, 5.06], [8.19, 8.19, 1.51], [1.77, 7.02, 5.62], [1.94, 5.93, 3.19], [2.27, 0.61, 2.47], [2.54, 3.33, 2.96], [7.86, 10.68, 0.4], [10.08, 1.57, 10.15], [8.17, 0.4, 2.99], [1.23, 2.53, 8.42], [5.79, 4.92, 10.85], [8.51, 5.34, 0.03], [0.04, 3.67, 4.01], [10.39, 10.17, 1.33], [4.98, 0.19, 9.68], [4.11, 2.8, 8.67], [4.76, 2.56, 6.15], [10.03, 6.24, 2.19], [10.4, 1.23, 4.52], [5.98, 10.45, 4.21], [2.16, 5.65, 8.56], [7.74, 2.98, 3.46], [0.02, 7.35, 10.67], [9.55, 5.96, 4.79], [0.78, 4.65, 1.11], [4.79, 5.49, 7.82], [9.93, 8.52, 4.2], [6.91, 7.88, 4.08], [5.14, 1.82, 3.42], [8.22, 2.76, 0.66], [2.05, 0.36, 7.56], [4.44, 6.97, 2.56], [2.95, 8.04, 7.79], [2.69, 9.64, 4.56], [0.08, 9.69, 9.49], [7.63, 1.86, 5.77], [4.39, 10.15, 6.82], [3.05, 3.52, 0.15], [9.55, 3.74, 6.59], [2.3, 8.6, 1.94], [9.85, 0.76, 7.23], [4.46, 7.44, 5.28], [5.71, 2.0, 0.46], [10.42, 4.27, 9.64], [4.21, 5.05, 5.08], [6.88, 5.13, 5.58], [2.27, 4.11, 6.46], [8.33, 7.95, 9.66], [7.59, 4.83, 8.25], [10.46, 6.17, 7.39], [2.03, 1.02, 10.48], [4.88, 9.82, 1.8], [2.92, 9.12, 10.28], [5.54, 8.08, 10.52], [0.42, 9.26, 6.46], [7.48, 10.61, 8.71], [8.64, 7.6, 6.59], [7.35, 2.23, 8.77], [7.89, 10.07, 6.27]], "Sn": [[0.34, 0.66, 8.7], [8.57, 5.57, 6.63], [8.48, 3.67, 9.71], [5.67, 6.1, 4.01], [9.23, 1.08, 1.28], [3.94, 1.76, 10.41], [4.01, 3.21, 4.31], [7.89, 8.82, 7.95], [2.9, 2.24, 7.09], [10.67, 7.43, 5.81], [8.63, 7.1, 3.29], [1.17, 1.96, 3.49], [9.21, 2.9, 4.82], [4.0, 8.17, 0.94], [3.25, 6.04, 6.65], [2.48, 9.56, 6.51], [9.56, 8.94, 0.0]]}}, "density": {"method": "The volume that VASP's r²SCAN+rVV10 gave after the learned potential's quench.", "known_error": "It was 4% from the measured density (root mean square) in 45 oxide glasses and dense films.", "g_per_cm3": 6.63}, "thermal_conductivity": {"method": "Calculated by the harmonic theory of Allen and Feldman, in r²SCAN+rVV10 without spin, by our plane-wave PAW DFT code. That relaxed the cell's atoms again at its volume, to 0.003 eV/Å, and found its force constants by perturbation theory, at 500 eV and Γ. They were interpolated to 4×4×4 wavevectors, with the long-ranged forces of the Born charges. A mode's diffusivity sums its couplings to the others by the heat flux, and we gave that sum's delta function a Gaussian's standard deviation of 1.1 meV, which is four spacings of the lower half of the modes. The modes have Bose–Einstein statistics, and the structure is frozen at every temperature. Anharmonicity, the long free paths of sound waves, any electrons' heat and a film's interfaces are left out.", "known_error": "It usually reads low, and it failed its check on films. For about 55 bulk oxide glasses at room temperature, it gave a median 0.8 of the measured value, and 0.65 to 1.1 for eight in ten. About a quarter of those were measured as diffusivities, which we multiplied by our own heat capacities. For 19 oxide and nitride films the median was 0.8 too, but that range was 0.5 to 1.6, and it predicted the changes between one laboratory's films no better than assuming none. In–Zn and In–Ga–Zn oxides read 0.45 to 0.75, and no oxide of Hf or Zr could be checked. Other temperatures are nearly unchecked, and the cold values can be much lower still, as Si₃N₄'s was at 100 K.", "at_300_k_w_per_m_k": 0.829, "along_x_y_and_z_at_300_k_w_per_m_k": [0.827, 0.855, 0.806], "by_temperature_w_per_m_k": {"100 K": 0.45, "150 K": 0.6, "200 K": 0.705, "250 K": 0.778, "300 K": 0.829, "400 K": 0.891, "500 K": 0.925, "600 K": 0.945}}, "dielectric_response": {"method": "Perturbation theory in r²SCAN+rVV10 by our DFT code, on a shifted 2×2×2 mesh, with the ions' part from the harmonic modes at Γ. One soft mode can dominate that part in a cell.", "known_error": "These weren't themselves checked against measurements. In 356 oxide cells both constants were a median 2% above those of a method in VASP, whose static constant erred by about 25% against measured oxides. That one was 1.6 to 1.8 times too high for five of nine films with much La or Zr, and only 0.4 to 0.6 of the four highest measured constants, those of Nb₂O₅, SrTa₂O₆, LaLuO₃ and a bismuth borate.", "electronic_dielectric_constant": 4.29, "static_dielectric_constant": 17.1, "mean_born_charges_e": {"Ga": 3.07, "In": 3.37, "O": -2.1, "Sn": 4.03}}, "notes_on_the_results": {"remarks": ["1 of the 6 melts showed Bragg peaks at first, and ended amorphous only when cooled again, faster."]}, "run_times": ["r²SCAN+rVV10 relaxation, perturbation theory with a field and Allen–Feldman sums in our DFT code (101 atoms): 700 s on 16 vCPUs (AMD EPYC)."]}